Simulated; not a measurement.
{"formula": "C12H17NO4S", "space_group": "P2_1", "property": "relaxed structure and formation energy", "method": {"name": "r²SCAN+rVV10", "program": "dft", "known_error": "On molecular and organic crystals with hydrogen in our tests, none with a Hubbard U, it put 14 formation energies 0.1 eV per atom below their measured enthalpies, and made volumes 5% too small, on average. Its competing phases and elements may have used any of our builds. Put on one zero, their energies agreed within 0.13 meV per atom in nine of ten, but about one magnetic run in fifty ended in another state."}, "notes": ["DFT took every step of the relaxation. No distortion of lower symmetry was looked for, except any that an order of spins or orbitals brings, so the crystal may be unstable against one.", "The hull is built from a list of measured and predicted phases of these elements, in the same method. Most of those were relaxed by a learned potential and then loosely by DFT, which in a few left the potential's cell as it was.", "The formation energy leaves out zero-point energy, which matters with so much hydrogen.", "The cohesive energy is relative to free atoms, and not to free molecules.", "An organic compound can lie far above the hull and still keep, since its bonds change only over high barriers.", "The groups are judged by their atoms' distances, and leave out bonds to metals.", "A label such as C1 counts that element's sites, in the structure's order.", "The formation energy is relative to graphite, H₂ molecules, O₂ molecules, N₂ molecules and orthorhombic S₈.", "Our list of phases has no other structure of this formula, so none was compared.", "In a crystal of molecules, the gap in r²SCAN+rVV10 was typically 35 to 45% narrower than by G₀W₀ in our tests."], "values": {"formation_energy_eV_per_atom": -0.26, "energy_above_hull_meV_per_atom": 212, "cohesive_energy_eV_per_atom": 4.59, "band_gap_eV": 3.69, "gap_is_direct": true, "least_direct_gap_eV": 3.69, "density_g_per_cm3": 1.56, "volume_Å3_per_atom": 8.26, "magnetic_order": "none", "covalent_groups_of_non_metals_per_formula_unit": {"C12H17NO4S": 1}, "dimensions_of_bonding": 0, "is_polar": true, "nearest_neighbours_Å": {"C–H": 1.09, "C–O": 1.21, "O–S": 1.44, "C–N": 1.45, "C–C": 1.51}, "neighbours": {"C1 and C6": "3 H at 1.09 Å and 1 C at 1.53 Å", "C2": "2 H at 1.09 Å (110° apart), 1 C at 1.52 Å and 1 S at 1.80 Å (C–C–S 106°)", "C3 and C7": "2 H at 1.09 Å (108 to 109° apart) and 2 C at 1.53 to 1.56 Å (C–C–C 102 to 105°)", "C4 and C5": "4 C at 1.52 to 1.57 Å", "C8": "1 H at 1.09 Å and 3 C (1 at 1.51, 1 at 1.55 and 1 at 1.56 Å)", "C9": "1 O at 1.42 Å, 1 N at 1.45 Å and 2 C at 1.54 and 1.56 Å", "C10": "2 H at 1.09 Å (110° apart), 1 O at 1.44 Å and 1 C at 1.54 Å (O–C–C 106°)", "C11": "2 H at 1.09 Å (109° apart), 1 N at 1.47 Å and 1 C at 1.54 Å (N–C–C 104°)", "C12": "1 O at 1.21 Å and 2 C at 1.51 and 1.56 Å", "H1, H2, H3, H4, H5, H6, H7, H8, H9, H10, H11, H12, H13, H14, H15, H16 and H17": "1 C at 1.09 Å", "O1 and O2": "1 S at 1.44 to 1.45 Å", "O3": "1 C at 1.21 Å", "O4": "2 C at 1.42 and 1.44 Å (108° apart)", "N": "2 C at 1.45 and 1.47 Å (105° apart) and 1 S at 1.70 Å", "S": "2 O at 1.44 and 1.45 Å (117° apart), 1 N at 1.70 Å and 1 C at 1.80 Å"}, "lowest_mixture_of_other_formulas": [{"formula": "H2O", "space_group": "R-3", "share_of_atoms": 0.343, "formation_energy_eV_per_atom": -1.067, "structure_is_from": "the Materials Project"}, {"formula": "C", "share_of_atoms": 0.307}, {"formula": "CH4", "space_group": "I-43m", "share_of_atoms": 0.179, "formation_energy_eV_per_atom": -0.258, "structure_is_from": "the Materials Project"}, {"formula": "(NH4)2S", "space_group": "Fm-3m", "share_of_atoms": 0.118, "formation_energy_eV_per_atom": -0.377, "structure_is_from": "OQMD"}, {"formula": "(NH4)2S5", "space_group": "P2_1/c", "share_of_atoms": 0.054, "formation_energy_eV_per_atom": -0.3, "structure_is_from": "the Materials Project"}], "energy_above_that_mixture_meV_per_atom": 212}, "structure": {"cell": {"a": 7.552, "b": 7.022, "c": 11.059, "beta": 99.63}, "sites": [["C", "2a", -0.0072, 0, 0.3151], ["C", "2a", 0.0677, 0.3611, 0.1415], ["C", "2a", 0.1291, 0.3788, 0.3813], ["C", "2a", 0.1728, 0.2923, 0.2623], ["C", "2a", 0.1737, 0.0725, 0.2903], ["C", "2a", 0.233, 0.9418, 0.1941], ["C", "2a", 0.2352, 0.248, 0.481], ["C", "2a", 0.3171, 0.0904, 0.4076], ["C", "2a", 0.3732, 0.3323, 0.2611], ["C", "2a", 0.4294, 0.0715, 0.7733], ["C", "2a", 0.4256, 0.9119, 0.8678], ["C", "2a", 0.4673, 0.1888, 0.3585], ["H", "2a", -0.0152, 0.3729, 0.382], ["H", "2a", 0.0393, 0.7649, 0.8994], ["H", "2a", 0.0055, 0.8489, 0.3387], ["H", "2a", 0.0148, 0.5051, 0.1458], ["H", "2a", 0.0579, 0.5736, 0.6113], ["H", "2a", 0.1089, 0.511, 0.7673], ["H", "2a", 0.1413, 0.952, 0.1068], ["H", "2a", 0.1465, 0.1799, 0.5363], ["H", "2a", 0.1729, 0.5267, 0.3923], ["H", "2a", 0.2313, 0.7945, 0.2253], ["H", "2a", 0.3012, 0.0832, 0.7116], ["H", "2a", 0.3369, 0.3261, 0.5433], ["H", "2a", 0.3132, 0.8152, 0.8416], ["H", "2a", 0.3559, 0.961, 0.4596], ["H", "2a", 0.3675, 0.9731, 0.1762], ["H", "2a", 0.4232, 0.9646, 0.96], ["H", "2a", 0.4648, 0.209, 0.8163], ["O", "2a", 0.189, 0.2326, 0.9417], ["O", "2a", 0.2488, 0.5679, 0.998], ["O", "2a", 0.3721, 0.678, 0.6093], ["O", "2a", 0.4313, 0.5202, 0.2951], ["N", "2a", 0.4093, 0.3038, 0.1379], ["S", "2a", 0.226, 0.374, 0.037]], "relaxed_in": "r²SCAN+rVV10", "before_relaxation": {"source": "a measured one from the Crystallography Open Database", "space_group": "P2_1", "cell": {"a": 7.787, "b": 7.189, "c": 11.111, "beta": 99.27}, "sites": [["C", "2a", 0.0072, 0, 0.3223], ["C", "2a", 0.072, 0.3475, 0.1419], ["C", "2a", 0.1391, 0.3735, 0.3801], ["C", "2a", 0.1779, 0.2844, 0.2618], ["C", "2a", 0.181, 0.071, 0.2932], ["C", "2a", 0.2384, 0.9393, 0.1991], ["C", "2a", 0.2454, 0.2509, 0.4803], ["C", "2a", 0.3221, 0.096, 0.4076], ["C", "2a", 0.371, 0.3244, 0.2563], ["C", "2a", 0.4348, 0.0543, 0.7776], ["C", "2a", 0.4411, 0.9092, 0.8783], ["C", "2a", 0.4649, 0.1864, 0.3517], ["H", "2a", 0.019, 0.3725, 0.3804], ["H", "2a", 0.021, 0.7595, 0.891], ["H", "2a", 0.022, 0.8635, 0.348], ["H", "2a", 0.033, 0.4645, 0.1457], ["H", "2a", 0.034, 0.5745, 0.612], ["H", "2a", 0.087, 0.4955, 0.748], ["H", "2a", 0.16, 0.9485, 0.122], ["H", "2a", 0.165, 0.1955, 0.538], ["H", "2a", 0.178, 0.5125, 0.3869], ["H", "2a", 0.237, 0.8045, 0.236], ["H", "2a", 0.329, 0.0505, 0.721], ["H", "2a", 0.336, 0.3215, 0.5291], ["H", "2a", 0.342, 0.8325, 0.865], ["H", "2a", 0.352, 0.9965, 0.449], ["H", "2a", 0.353, 0.9685, 0.1803], ["H", "2a", 0.445, 0.9595, 0.957], ["H", "2a", 0.455, 0.1905, 0.813], ["O", "2a", 0.1853, 0.2167, 0.9433], ["O", "2a", 0.2354, 0.5456, 0.9913], ["O", "2a", 0.3785, 0.6712, 0.6221], ["O", "2a", 0.4265, 0.5087, 0.2885], ["N", "2a", 0.4025, 0.298, 0.1315], ["S", "2a", 0.221, 0.3587, 0.0348]]}}, "measured": ["Measured at 210 K: a = 7.787 Å, b = 7.189 Å, c = 11.111 Å and β = 99.27° (Wilke et al., Acta Crystallographica C, 2010; COD 2017895). The relaxed volume is 5.8% smaller. In the measured cell, the relaxed fractional coordinates put every atom but H within 0.16 Å of its measured place, and every H within 0.37 Å. A measured place of H is often rough, above all where it was found with X-rays, which hardly see H and put it too near the atom that it is bonded to."], "notes_on_the_results": {"notes": ["Its volume ends 6% smaller than in the measured structure from which it began. The calculation leaves out thermal and zero-point expansion.", "The strongest bonds, judged by their lengths, form separate C₁₂H₁₇O₄NS groups, and the shortest contact between those is H–H at 2.20 Å. Between atoms other than H it is C–O at 3.03 Å.", "No moments survive from a start with parallel spins.", "The band gap is direct, at the zone-boundary point k = (0.5, 0, 0). Here k is in the reciprocal axes of the conventional cell."]}, "run_times": {"relaxation_and_ground_state": ["The learned potential PET-MAD, first guess at the structure, which DFT may not use (70 atoms): 50 s on 4 vCPUs (AMD EPYC).", "r²SCAN+rVV10 single point, 2 runs (70 atoms, 18 k-points, spin-polarised): 11 to 33 s each on 16 vCPUs.", "r²SCAN+rVV10 relaxation, 6 runs (70 atoms): from 16 s (12 k-points, 10 steps) to 83 s (18 k-points, 17 steps) on 16 vCPUs, summing to 5.1 min.", "r²SCAN+rVV10 single point with band energies, 2 runs (70 atoms, 18 k-points): 38 s (bands at 28 k-points) and 69 s (bands at 70 k-points) on 16 vCPUs (Intel Xeon).", "Together these used 2.1 vCPU-hours."]}}